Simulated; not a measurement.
{"formula": "NaCuZrS3", "space_group": "Cmcm", "property": "point defect", "of": {"defect": "Ni on Zr's site"}, "method": {"name": "r²SCAN supercell at one k-point, searched from several starting structures in PBEsol, corrected for its size, and set against HSE06's band edges", "program": "VASP 6.6.1, with our DFT code for the band edges and the permittivity, and pydefect 0.10.1 for the correction", "known_error": "Twenty-nine levels of Ti to Cu, nearly all in tetrahedral semiconductors, were 0.2 eV from measured ones on average, but both in gaps of over 3.5 eV were 0.8 too high; formation energies were 0.5 eV off for Schottky and Frenkel pairs, nearly all in halides, and a like calculation of neutral oxygen vacancies was 0.8 eV off."}, "notes": ["Charges from +2 to −4 were calculated, in a supercell of 60 atoms whose images lie 9.8 Å apart. There, at one mean-value k-point, away from Γ, VASP relaxed 37 defect structures with PBEsol, and then, with r²SCAN, the best at each charge that the defect held. A relaxation stops, often at its first step in the second functional, once it is predicted to gain under 4 meV more in the first or 8 meV in the second, and that gain is counted. One that runs out of steps may have up to 50 meV left. The size correction (after Kumagai and Oba) uses a static permittivity of 10 to 69 by axis.", "Where Ni has a partly filled d or f shell, its levels are less sure, since r²SCAN misplaces such a shell.", "The remaining notes are on the crystal's structure and ground state.", "r²SCAN puts Cu's and Ag's filled d levels too high, so such a compound's gap is typically 0.6 to 1.1 eV too narrow, and can close."], "caution": "Some of these results are doubtful; see the notes after them.", "structure": {"cell": {"a": 3.704, "b": 12.969, "c": 9.782}, "sites": [["Na", "4c", 0, 0.2501, 0.25], ["Cu", "4c", 0, 0.5302, 0.25], ["Zr", "4a", 0, 0, 0], ["S", "4c", 0, 0.9229, 0.25], ["S", "8f", 0, 0.3693, 0.5604]], "relaxed_in": "r²SCAN", "starting_structure": "a calculated one from the Materials Project"}, "values": {"host_band_gap_eV": 1.4, "stable_charges": [0, -1, -2], "transition_levels": [{"charges": "0/-1", "above_valence_band_eV": 0.28, "below_conduction_band_eV": 1.12}, {"charges": "-1/-2", "above_valence_band_eV": 0.54, "below_conduction_band_eV": 0.86}], "formation_energy_with_fermi_level_at_valence_band_top_eV": {"+2": 2.32, "+1": 1.88, "0": 1.6, "-1": 1.88, "-2": 2.42, "-3": 4.21}, "formation_energy_with_fermi_level_in_mid_gap_eV": 1.02, "growth_for_these_energies": {"favours_the_defect": "most", "chemical_potentials_from_elements_at_0_K_eV": {"Ni": -0.53, "Zr": -4.97}, "in_equilibrium_with": ["solid NaCu₂S₂ from Alexandria", "solid CuNi₂S₄ (structure by analogy)", "solid Na₂ZrS₃ from the Materials Project"]}, "unpaired_electrons": {"0": 0, "-1": 1, "-2": 2}, "capture_of_a_carrier": {"charge_before": -1, "captures": "electron", "zero_phonon_line_eV": 0.86, "relaxation_energy_eV": 0.64, "mean_phonon_energy_meV": 28, "huang_rhys_factor": 22.4, "classical_barrier_to_nonradiative_capture_eV": 0.02, "emission_peak_if_radiative_eV": null, "emission_width_at_300_K_eV": null}}, "ground_state": {"method": "r²SCAN", "program": "our DFT code", "energy_above_hull_meV_per_atom": 0, "magnetic_order": "none"}, "notes_on_the_results": {"notes": ["Aligned by the mean electrostatic potential, HSE06's valence-band top lies 0.52 eV below r²SCAN's, and its conduction-band bottom 0.09 eV above r²SCAN's, whose gap is 0.79 eV with the supercell's settings. Unless it is said below, a deep level stays put while those edges move, so its depth changes by that edge's shift.", "No positive state was found to be stable in the gap (though the crossing (+1/0) lies only 0.28 eV inside the valence band).", "At a charge of −2, with two unpaired electrons and 78% of the atoms' spin on one Ni, it has 6 S at 2.52 to 2.65 Å and 4 Cu at 3.14 Å, where Zr had 6 S at 2.58 to 2.64 Å and 4 Cu at 3.09 Å. At a charge of −1, with one unpaired electron and 78% of the atoms' spin on one Ni, it has 6 S at 2.34 to 2.72 Å and 4 Cu at 3.13 Å, where Zr had 6 S at 2.58 to 2.64 Å and 4 Cu at 3.09 Å. At a charge of 0, it has 5 S at 2.32 to 2.37 Å and 4 Cu at 2.99 to 3.21 Å, where Zr had 6 S at 2.58 to 2.64 Å and 4 Cu at 3.09 Å (of which 1 S is now 3.00 Å away).", "At a charge of −1 the defect can capture an electron from the conduction-band bottom, which frees 0.86 eV. The atoms then move, by 2.8 amu^½ Å in mass-weighted distance, and give 0.64 eV to phonons, so the emission peaks at 0.22 eV. Of that relaxation, 0.20 eV is the correction for the cell's size, mostly for the ions' polarisation beyond it. The motion and its forces are only those within the cell. By the forces that set off that motion, the phonons' mean energy is 28 meV, and so the Huang–Rhys factor is 22. That makes the band 0.32 eV wide at half its height in the cold, and 0.45 eV at 300 K. The two states' parabolas cross 0.02 eV up, which is the classical barrier to capture without light. Any error in HSE06's gap passes into these energies. Stiff modes rule the phonons' mean energy, so the Huang–Rhys factor is a lower bound. This isn't the light of a transition within Ni's own d or f shells, which wasn't calculated. By these energies so much of what the capture frees goes to phonons that it would hardly give light, so its peak and width are only for information. In our tests in GaN, this method's emission peaks were 0.15 to 0.9 eV too low.", "With the Fermi level at the valence-band top, the formation energy is 6.26 eV at a charge of −4. By these runs that charge is never stable, and in a larger cell the defect may not keep it.", "With the Fermi level less than 0.19 eV below the conduction-band bottom its energy is below zero, so it would form until it had pushed the Fermi level back.", "At a charge of +2 and +1, where it isn't stable, the last carriers may be the band's own, which only so small a cell holds near the defect. The level (0/−1) lies inside r²SCAN's own valence band, and would leave the gap if it moved with that edge to HSE06's. Only the nearest neighbours are listed, so longer bonds may be left out."]}, "run_times": {"this_property": ["Our DFT code, r²SCAN single point (12 atoms, 48 k-points): 5 s on 4 vCPUs (AMD EPYC).", "Our DFT code, HSE06 single point with band energies (12 atoms, 96 k-points, bands at 1 k-point): 95 s on 16 vCPUs (AMD EPYC).", "Our DFT code, r²SCAN single point with band energies (12 atoms, 96 k-points, bands at 4 k-points): 12 s on 4 vCPUs (AMD EPYC).", "Our DFT code, r²SCAN DFPT Γ-point phonons, permittivity and Born charges with their ground state (12 atoms, 120 k-points, 675-point k-mesh for the density and further k-points of its own for the field's response): 2.2 min on 16 vCPUs (AMD EPYC).", "pydefect, finite-size charge corrections, 39 runs: 2 to 4 s each on 4 vCPUs, summing to 1.8 min.", "Its runs, timed or not, include those on the perfect crystal, and any on an element, but not those behind its hull of competing phases."]}}